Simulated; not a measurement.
{"material": "amorphous Ta₉₁Ti₉ oxide", "family": "optical oxide films and glasses", "design": {"base": "Ta", "second": "Ti", "second_percent": 9, "third": null, "third_percent": 0, "fourth": null, "fourth_percent": 0}, "nominal_atomic_percent": {"O": 71.06, "Ta": 26.34, "Ti": 2.6}, "method": "One cell of this glass, which learned potentials quenched from the melt and DFT then relaxed. One cell's values scatter about the glass's. Springs kept the hot anions from pairing. So fast a quench leaves more disorder than a real glass has, and the composition may really crystallise or unmix. VASP then calculated the cells in r²SCAN+rVV10 at one k-point, without spin. A cell counts as relaxed if no force is over 0.15 eV/Å. A learned potential proposes how the ions follow a strain or a field, and directions in which it slides are pinned. That can leave one cell's modulus a fifth too high. The moduli are Voigt's averages, an upper bound. Neighbours are counted within 1.32 times the cation's usual distance to its three nearest anions, and their means are over the cations. The mean bond length averages each kind of bond's median. The formation energy is from the elements' crystals and molecules, whose runs had their own cutoff and k-meshes, with no correction. The electrons' responses are plain r²SCAN's. The spectrum is of independent electrons on a finer mesh, with the empty bands raised by HSE06's shift. Tauc's line is fitted where α is 30,000 to 200,000 per cm, and no gap is given where it ends well below the cells' lowest transitions. The index is at 633 nm, from ε∞ in a finite field, with that spectrum's dispersion.", "check_against_measurements": {"summary": "Against measurements on dense films and bulk glasses of oxides and oxynitrides, this method's mean error, and its root-mean-square error in a change, were: density 1% low and 5% (45 cases); Young's modulus 18% low and 21% (29 cases); index 1% high and 3% (34 cases); dielectric constant κ 3% low and 37% (76 cases); Tauc gap 13% low and 23% (31 cases, and 1 with no value). Over amorphous materials of all sorts, they were 1% high and 2% for 50 bond lengths, and 1% high and 13% for 53 coordination numbers. No formation energy or thermal conductivity was compared.", "properties": {"density": {"bar": "met", "least_change_taken_as_resolved": "12%"}, "Young's modulus": {"bar": "missed, with an error in a change of 21% (23% among films), against a bar of 11% and 64% for predicting no change", "least_change_taken_as_resolved": "26%"}, "refractive index": {"bar": "missed, with an error in a change of 4.1% among films, against a bar of 3.5% and 19% for predicting no change", "least_change_taken_as_resolved": "7%"}, "dielectric constant κ": {"bar": "missed, with an error in a change of 37% (45% among films), against a bar of 15% and 90% for predicting no change", "least_change_taken_as_resolved": "57%"}, "Tauc gap": {"bar": "missed, with an error in a change of 23%, against a bar of 9% and 39% for predicting no change", "least_change_taken_as_resolved": "26%"}, "mean bond length": {"bar": "missed, with an error in a change of 2.7% among films, against a bar of 2% and 22% for predicting no change", "least_change_taken_as_resolved": "4%"}, "mean coordination number": {"bar": "missed, with an error in a change of 13% (15% among films), against a bar of 10% and 69% for predicting no change", "least_change_taken_as_resolved": "17%"}}}, "atoms_in_the_cell": {"O": 71, "Ta": 26, "Ti": 3}, "density_g_per_cm3": 7.302, "youngs_modulus_gpa": 101.71, "mean_coordination": 5.724, "mean_bond_length_angstrom": 1.957, "formation_energy_ev_per_atom": -3.056, "static_dielectric_constant": 19.388, "refractive_index": 2.147, "tauc_gap_ev": 4.482, "bulk_modulus_gpa": 71.949, "shear_modulus_gpa": 40.221, "electronic_dielectric_constant": 4.411, "hse06_gap_between_levels_at_gamma_ev": 4.643, "failures": [], "structure_from_the_learned_potential": {"cubic_cell_side_angstrom": 11.265, "positions_angstrom": {"O": [[2.894, 4.521, 1.79], [5.102, 7.355, 1.196], [10.295, 3.698, 0.92], [5.284, 9.85, 6.737], [9.444, 8.37, 3.073], [5.658, 7.684, 4.069], [7.856, 4.608, 0.27], [0.719, 7.263, 4.92], [3.717, 9.453, 3.287], [0.21, 10.771, 7.929], [4.004, 1.761, 1.221], [7.97, 6.941, 8.007], [8.031, 4.101, 4.927], [10.494, 2.929, 3.515], [7.742, 1.588, 6.16], [2.807, 4.131, 10.016], [1.65, 2.628, 0.464], [4.16, 3.332, 7.805], [5.128, 4.518, 0.542], [9.182, 4.915, 9.188], [2.013, 1.631, 8.959], [6.233, 0.159, 10.084], [5.688, 1.16, 7.572], [1.671, 2.784, 6.562], [8.788, 6.984, 5.183], [3.435, 8.217, 5.635], [2.598, 7.07, 10.96], [9.453, 0.481, 4.507], [2.796, 10.402, 7.781], [0.294, 0.291, 10.529], [2.991, 6.821, 3.458], [9.75, 8.606, 8.841], [7.894, 7.365, 0.659], [6.997, 9.446, 2.335], [6.474, 4.26, 8.074], [6.48, 11.148, 4.423], [0.828, 0.901, 4.498], [8.337, 10.092, 11.142], [2.056, 7.779, 7.74], [4.747, 6.939, 7.351], [9.026, 0.201, 8.879], [1.441, 5.014, 7.88], [1.586, 9.239, 10.198], [4.293, 8.658, 9.349], [0.44, 6.071, 1.579], [10.161, 9.386, 5.974], [10.44, 2.801, 5.975], [2.844, 5.598, 5.705], [4.715, 5.023, 4.174], [9.342, 5.531, 3.153], [10.726, 6.524, 7.075], [0.117, 0.853, 1.872], [4.612, 9.862, 0.861], [7.946, 10.199, 6.923], [1.963, 8.584, 1.536], [3.293, 10.99, 10.45], [9.077, 1.618, 0.173], [7.54, 2.464, 9.597], [6.115, 6.3, 9.975], [0.465, 9.504, 3.673], [9.171, 10.764, 2.258], [10.587, 8.575, 0.658], [6.825, 5.732, 2.601], [2.683, 2.963, 4.13], [6.402, 0.602, 1.394], [4.746, 2.26, 10.222], [0.893, 4.673, 3.974], [10.671, 2.846, 9.861], [6.39, 6.01, 5.866], [7.88, 2.067, 3.234], [11.099, 6.649, 10.05]], "Ta": [[1.422, 6.464, 6.69], [5.293, 8.692, 2.461], [0.878, 2.731, 4.898], [10.263, 8.061, 4.708], [6.327, 6.077, 8.149], [9.728, 10.096, 7.786], [3.803, 8.906, 7.438], [2.404, 3.366, 8.27], [8.931, 3.453, 10.442], [7.591, 5.763, 4.321], [10.73, 4.6, 2.522], [9.784, 6.619, 8.654], [0.006, 1.891, 0.188], [4.865, 0.492, 0.082], [0.775, 7.367, 0.28], [8.81, 8.871, 1.233], [6.569, 11.247, 6.343], [8.919, 2.368, 4.968], [3.533, 3.418, 0.33], [1.605, 11.066, 9.224], [10.893, 11.19, 3.371], [6.479, 5.84, 0.667], [2.926, 4.758, 3.614], [3.322, 8.849, 10.92], [4.574, 6.64, 5.291], [7.514, 0.312, 2.846]], "Ti": [[2.205, 8.468, 3.338], [5.741, 2.584, 8.651], [8.051, 0.456, 10.37]]}}, "structure_relaxed_by_dft": {"cubic_cell_side_angstrom": 11.082, "positions_angstrom": {"O": [[3.002, 4.323, 1.9], [5.166, 7.085, 1.246], [10.3, 3.635, 1.305], [5.092, 9.468, 6.449], [9.658, 8.753, 3.084], [5.767, 7.277, 3.981], [7.965, 4.598, 10.915], [0.815, 7.188, 4.571], [3.869, 9.158, 3.384], [0.234, 10.724, 7.803], [4.118, 1.698, 1.286], [7.883, 6.758, 7.984], [7.995, 4.251, 5.091], [10.146, 3.148, 3.806], [7.217, 1.641, 6.029], [2.767, 4.187, 9.94], [1.731, 2.503, 0.503], [3.892, 3.31, 7.631], [5.233, 4.329, 0.518], [9.207, 4.563, 8.335], [1.908, 1.725, 8.884], [6.062, 0.063, 9.726], [5.214, 0.97, 7.329], [1.287, 2.966, 6.59], [8.244, 7.374, 5.124], [3.103, 7.867, 5.598], [2.533, 6.893, 10.567], [8.988, 0.439, 4.233], [2.81, 10.376, 7.781], [0.197, 0.344, 10.503], [3.198, 6.484, 3.527], [9.745, 8.41, 8.363], [7.941, 7.182, 0.848], [7.05, 9.296, 2.383], [6.192, 4.214, 8.12], [6.191, 10.974, 4.205], [0.522, 0.7, 4.664], [8.121, 9.74, 10.758], [1.796, 7.875, 7.648], [4.469, 6.751, 7.329], [8.872, 0.127, 8.733], [1.236, 5.242, 7.796], [1.479, 9.061, 10.108], [4.262, 8.547, 9.223], [0.447, 6.085, 1.562], [10.215, 9.349, 5.671], [10.007, 2.227, 6.076], [2.828, 5.294, 5.72], [4.805, 4.665, 4.347], [9.399, 5.941, 3.523], [10.51, 6.558, 6.469], [0.094, 0.987, 2.09], [4.688, 9.633, 0.88], [7.801, 10.087, 6.638], [2.234, 8.269, 1.487], [3.164, 10.763, 10.444], [8.895, 1.755, 11.047], [7.342, 2.243, 9.097], [6.02, 6.351, 9.916], [0.991, 9.537, 3.435], [9.051, 10.768, 1.9], [10.543, 8.553, 0.621], [6.965, 5.379, 2.53], [2.505, 2.623, 4.227], [6.564, 0.593, 1.095], [4.597, 2.144, 10.002], [0.997, 4.57, 3.973], [10.664, 3.043, 9.823], [6.261, 5.949, 5.966], [7.535, 2.199, 3.183], [10.707, 6.428, 9.863]], "Ta": [[1.479, 6.543, 6.409], [5.356, 8.471, 2.464], [0.612, 2.539, 4.934], [10.022, 7.804, 4.656], [6.13, 6.021, 8.086], [9.602, 9.991, 7.483], [3.602, 8.769, 7.428], [2.173, 3.51, 8.224], [8.747, 3.332, 9.79], [7.407, 5.835, 4.315], [10.658, 4.782, 2.693], [9.718, 6.371, 8.218], [11.06, 1.991, 0.375], [4.86, 0.43, 0.08], [0.753, 7.246, 0.069], [8.752, 8.83, 1.147], [6.266, 10.974, 6.116], [8.527, 2.4, 4.954], [3.563, 3.331, 0.359], [1.502, 10.993, 9.189], [10.642, 10.789, 3.316], [6.533, 5.694, 0.637], [3.019, 4.368, 3.749], [3.258, 8.7, 10.83], [4.468, 6.407, 5.257], [7.453, 0.39, 2.797]], "Ti": [[2.287, 8.206, 3.344], [5.454, 2.417, 8.362], [7.833, 0.404, 10.171]]}}, "run_times": ["melt and quench on the learned potential PET-MAD-S 1.6 (with VASP's single points, to correct its pressure), 6 runs (97 to 100 atoms): 5,176 to 9,550 s each on 4 vCPUs (AMD EPYC).", "r²SCAN+rVV10 relaxation in VASP, 6 runs (97 to 100 atoms): 669 to 3,731 s each on 16 vCPUs (AMD EPYC, Intel Xeon).", "r²SCAN response to a field in VASP, 4 runs (97 to 100 atoms): 1,489 to 2,636 s each on 16 vCPUs (AMD EPYC, Intel Xeon).", "r²SCAN+rVV10 force constants in VASP, 4 runs (97 to 100 atoms): 532 to 1,036 s each on 16 vCPUs (AMD EPYC).", "r²SCAN+rVV10 elastic constants in VASP, 6 runs (97 to 100 atoms): 1,019 to 2,087 s each on 16 vCPUs (AMD EPYC).", "HSE06 levels in VASP, 4 runs (97 to 100 atoms): 225 to 283 s each on 16 vCPUs (AMD EPYC, Intel Xeon).", "r²SCAN optical spectrum in VASP, 4 runs (97 to 100 atoms): 375 to 964 s each on 16 vCPUs (AMD EPYC, Intel Xeon)."]}